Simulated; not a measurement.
{"material": "amorphous Ge₈₂Zn₁₃Si₅ oxide", "family": "optical oxide films and glasses", "design": {"base": "Ge", "second": "Zn", "second_percent": 13, "third": "Si", "third_percent": 5, "fourth": null, "fourth_percent": 0}, "nominal_atomic_percent": {"Ge": 28.57, "O": 65.16, "Si": 1.74, "Zn": 4.53}, "method": "The learned potential PET-MAD-S 1.6 cooled 6 melts of about 100 atoms (starting temperature 3200 to 3600 K) at 71 to 78 K/ps, with its pressure corrected to DFT's, to 45% of their starting temperature, and then to 300 K in a few ps. r²SCAN+rVV10 then relaxed each glass's atoms and volume at 0 K. Springs kept the hot anions from pairing. So fast a quench leaves more disorder than a real glass has, and the composition may really crystallise or unmix. VASP then calculated the cells in r²SCAN+rVV10 at one k-point, without spin. A cell counts as relaxed if no force is over 0.15 eV/Å. A learned potential proposes how the ions follow a strain or a field, and directions in which it slides are pinned. That can leave one cell's modulus a fifth too high. The moduli are Voigt's averages, an upper bound. Neighbours are counted within 1.32 times the cation's usual distance to its three nearest anions, and their means are over the cations. The mean bond length averages each kind of bond's median. The formation energy is from the elements' crystals and molecules, whose runs had their own cutoff and k-meshes, with no correction. The electrons' responses are plain r²SCAN's. The spectrum is of independent electrons on a finer mesh, with the empty bands raised by HSE06's shift. Tauc's line is fitted where α is 30,000 to 200,000 per cm, and no gap is given where it ends well below the cells' lowest transitions. The index is at 633 nm, from ε∞ in a finite field, with that spectrum's dispersion.", "check_against_measurements": {"summary": "Against measurements on dense films and bulk glasses of oxides and oxynitrides, this method's mean error, and its root-mean-square error in a change, were: density 1% low and 5% (45 cases); Young's modulus 18% low and 21% (29 cases); index 1% high and 3% (34 cases); dielectric constant κ 3% low and 37% (76 cases); Tauc gap 13% low and 23% (31 cases, and 1 with no value). Over amorphous materials of all sorts, they were 1% high and 2% for 50 bond lengths, and 1% high and 13% for 53 coordination numbers. No formation energy or thermal conductivity was compared.", "properties": {"density": {"bar": "met", "least_change_taken_as_resolved": "12%"}, "Young's modulus": {"bar": "missed, with an error in a change of 21% (23% among films), against a bar of 11% and 64% for predicting no change", "least_change_taken_as_resolved": "26%"}, "refractive index": {"bar": "missed, with an error in a change of 4.1% among films, against a bar of 3.5% and 19% for predicting no change", "least_change_taken_as_resolved": "7%"}, "dielectric constant κ": {"bar": "missed, with an error in a change of 37% (45% among films), against a bar of 15% and 90% for predicting no change", "least_change_taken_as_resolved": "57%"}, "Tauc gap": {"bar": "missed, with an error in a change of 23%, against a bar of 9% and 39% for predicting no change", "least_change_taken_as_resolved": "26%"}, "mean bond length": {"bar": "missed, with an error in a change of 2.7% among films, against a bar of 2% and 22% for predicting no change", "least_change_taken_as_resolved": "4%"}, "mean coordination number": {"bar": "missed, with an error in a change of 13% (15% among films), against a bar of 10% and 69% for predicting no change", "least_change_taken_as_resolved": "17%"}}}, "density_g_per_cm3": {"mean": 3.871, "standard_error": 0.092, "cells": 6}, "youngs_modulus_gpa": {"mean": 48.764, "standard_error": 3.381, "cells": 6}, "refractive_index": {"mean": 1.686, "standard_error": 0.027, "cells": 4}, "static_dielectric_constant": {"mean": 6.958, "standard_error": 0.592, "cells": 4}, "tauc_gap_ev": {"mean": 4.441, "standard_error": 0.154, "cells": 4}, "mean_coordination": {"mean": 4.144, "standard_error": 0.038, "cells": 6}, "mean_bond_length_angstrom": {"mean": 1.786, "standard_error": 0.004, "cells": 6}, "formation_energy_ev_per_atom": {"mean": -1.751, "standard_error": 0.009, "cells": 6}, "reuss_lower_bound_on_youngs_modulus_gpa": 42.519, "neighbours": {"Ge": {"O": {"number": 4.129, "median_distance_angstrom": 1.758}}, "O": {"Ge": {"number": 1.815, "median_distance_angstrom": 1.758}, "Si": {"number": 0.105, "median_distance_angstrom": 1.625}, "Zn": {"number": 0.296, "median_distance_angstrom": 2.012}}, "Si": {"O": {"number": 4.1, "median_distance_angstrom": 1.625}}, "Zn": {"O": {"number": 4.259, "median_distance_angstrom": 2.012}}}, "spectrum": {"note": "Near and below the gap it includes the defect states that so fast a quench leaves.", "photon_energy_ev": [3.4, 3.9, 4.4, 4.9, 5.4, 5.9, 6.4, 6.9, 7.4], "epsilon_2": [0.0, 0.006, 0.028, 0.113, 0.306, 0.594, 0.895, 1.196, 1.403]}, "notes_on_the_results": {"remarks": ["HSE06's highest filled and lowest empty levels at Γ, which may be a defect's, lie 4.53, 3.89, 4.23, 3.52 eV apart in the cells. It puts the six levels on each side of the gap 1.35 eV further apart, on average, than r²SCAN does.", "Tauc's line is fitted to the cells' mean r²SCAN spectrum of independent electrons, raised by that much, where α is 30,000 to 200,000 cm⁻¹. α first reaches 10,000 cm⁻¹ at 4.75 eV and 100,000 cm⁻¹ at 6.00 eV.", "The cells' own indices are 1.624, 1.704, 1.666, 1.749, and those cells' mean density is 3.905 g/cm³."]}, "run_times": ["melt and quench on the learned potential PET-MAD-S 1.6 (with VASP's single points, to correct its pressure), 6 runs (98 to 101 atoms): 7,226 to 8,231 s each on 4 vCPUs (AMD EPYC).", "r²SCAN+rVV10 relaxation in VASP, 6 runs (98 to 101 atoms): 859 to 4,723 s each on 16 vCPUs (AMD EPYC, Intel Xeon).", "r²SCAN response to a field in VASP, 4 runs (98 to 101 atoms): 2,285 to 3,985 s each on 16 vCPUs (AMD EPYC, Intel Xeon).", "r²SCAN+rVV10 force constants in VASP, 4 runs (98 to 101 atoms): 1,073 to 2,053 s each on 16 vCPUs (AMD EPYC, Intel Xeon).", "r²SCAN+rVV10 elastic constants in VASP, 6 runs (98 to 101 atoms): 1,996 to 3,787 s each on 16 vCPUs (AMD EPYC, Intel Xeon).", "HSE06 levels in VASP, 4 runs (98 to 101 atoms): 355 to 480 s each on 16 vCPUs (AMD EPYC, Intel Xeon).", "r²SCAN optical spectrum in VASP, 4 runs (98 to 101 atoms): 829 to 1,125 s each on 16 vCPUs (AMD EPYC, Intel Xeon).", "r²SCAN response to a field in VASP (again, by damped steps, as the Born charges had missed their sum rule) (100 atoms): 3,002 s on 16 vCPUs (Intel Xeon)."]}